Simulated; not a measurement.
{"formula": "Cs2RbTiCl6", "space_group": "C2/m", "property": "effective masses", "method": {"name": "r²SCAN+U+rVV10 without spin–orbit coupling or phonons, as the bare bands' conductivity masses, averaged over each edge's carriers at 300 K", "program": "The DFT code and BoltzTraP2 26.3.1"}, "notes": ["A carrier's mass is the harmonic mean over directions.", "The distance to the next band is the least at one k-point, among the states within 0.1 eV of the edge.", "A density-of-states mass is that of one band with both spins which would hold as many carriers.", "The moments are held in their order, which a real crystal may have lost at 300 K. Another order, even of nearly the same energy, can halve or double a heavy mass.", "These masses can depend strongly on the U, and with the same U two codes differed by a quarter in one of our tests. Real carriers in such a crystal may hop as small polarons, which are left out.", "Coordinates of k are in the reciprocal axes of the conventional cell.", "The remaining notes are on the crystal's structure and ground state.", "The crystal's structure is within 0.1 Å of space group I4/m.", "In our tests on five chlorides and bromides, the gap in r²SCAN with a U was up to 1.5 eV too narrow.", "r²SCAN+U+rVV10 can choose the wrong magnetic order, or give one to a crystal that really has none.", "A U can give moments to a compound with one d electron that really has none, as it does the metal SrVO₃, and VO₂, whose ions really pair.", "With a U, an order of the d orbitals can distort a crystal far more than it really does."], "caution": "Some of these results are doubtful; see the notes after them.", "values": {"electron_mass_mₑ": 5.8, "electron_masses_by_direction_mₑ": {"at 4° from [10−1]": 3.6, "at 22° from [101]": 5.4, "along b": 19}, "electron_density_of_states_mass_mₑ": 3.0, "effective_density_of_conduction_states_at_300_K_per_cm3": 1.3e+20, "conduction_bottom_at": "zone-boundary point k = (0, 1, 0)", "distance_to_the_next_conduction_band_of_its_spin_eV": 0.02, "distance_to_the_conduction_bottom_of_the_other_spin_eV": 0.63, "hole_mass_mₑ": 15, "hole_masses_by_direction_mₑ": {"at 3° from [10−1]": 10, "along b": 13, "at 22° from the normal to the ab plane": 36}, "hole_density_of_states_mass_mₑ": 5.8, "effective_density_of_valence_states_at_300_K_per_cm3": 3.5e+20, "valence_top_at": "zone-boundary point k = (0, 1, 0)", "distance_to_the_next_valence_band_of_its_spin_eV": 1.77, "distance_to_the_valence_top_of_the_other_spin_eV": 1.85}, "structure": {"cell": {"a": 10.766, "b": 11.156, "c": 7.595, "beta": 134.75}, "sites": [["Cs", "4g", 0, 0.2506, 0], ["Rb", "2c", 0, 0, 0.5], ["Ti", "2d", 0, 0.5, 0.5], ["Cl", "4h", 0, 0.2789, 0.5], ["Cl", "4i", 0.2295, 0, 0.3956], ["Cl", "4i", 0.3311, 0, 0.0611]], "relaxed_in": "r²SCAN+U+rVV10 (U = 1.4 eV on Ti)", "starting_structure": "a calculated one from the Alexandria database"}, "ground_state": {"method": "r²SCAN+U+rVV10", "program": "dft", "energy_above_hull_meV_per_atom": 8, "magnetic_order": "ferromagnetic", "kind_of_order_is_decided_in_this_method": false}, "notes_on_the_results": {"notes": ["The remaining notes are on the crystal's structure and ground state.", "The crystal's relaxation moved far from the starting structure.", "The crystal's relaxation began in space group Fm-3m with 10 atoms in the primitive cell, and didn't keep that symmetry.", "The magnetic order is undecided, since the lowest states are too close to rank with confidence. The spins lie 7.6 Å or more apart and hardly couple, so they would be paramagnetic at all but the lowest temperatures.", "The gap depends on the order: in r²SCAN+U+rVV10 and on the same k-points, another state, with opposed spins and no net moment, has a gap that is 0.13 eV wider."], "on_the_method": {"known_error": "We have no test on magnets or on bands as narrow as its electrons' and holes', whose masses depend strongly on the functional and the U, and whose real carriers often hop as small polarons."}}, "run_times": {"this_property": ["r²SCAN+U+rVV10 single point with band energies, 4 runs (10 atoms, 144 k-points, spin-polarised): from 35 s (bands at 106 k-points) to 68 s (bands at 320 k-points) on 16 vCPUs (Intel Xeon), summing to 3.1 min.", "BoltzTraP2, band interpolation and Boltzmann transport (10 atoms, 3 bands, 253 irreducible k-points): 4 s on 4 vCPUs (AMD EPYC).", "Together these used 49 vCPU-minutes."]}}